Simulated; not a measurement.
{"formula": "Sn2S3", "space_group": "P2_1/m", "property": "large polarons", "method": {"name": "r²SCAN+rVV10, by Fröhlich's model and Feynman's solution of it, from the band masses, the Born charges and the vibrations at Γ, with the response to a field in r²SCAN", "program": "dft", "known_error": "In our tests on six simple semiconductors and halides, the electrons' coupling lay within 20% of the value that follows from measurements in five (listed by Devreese, arXiv:cond-mat/0004497) and was half of it in CuCl (whose measured phonon we took from memory), and holes, edges of d or f bands and compounds of Pb, Bi or Po weren't tested."}, "notes": ["Spin–orbit coupling is left out. Where an edge is made of the levels of Sn, other than s levels, it can change that carrier's mass severalfold, and the other values change with the mass.", "Masses are in electron masses, at the polar phonons' energy from each band edge, and α is the Fröhlich coupling. The model leaves out short-range forces, which can trap a carrier whatever its α.", "Here k is in the reciprocal vectors of the cell that is given."], "caution": "Some of these results are doubtful; see the notes after them.", "values": {"electron_frohlich_coupling": null, "electron_polaron_binding_meV": null, "electron_polaron_mass_m_e": null, "hole_frohlich_coupling": null, "hole_polaron_binding_meV": null, "hole_polaron_mass_m_e": null, "mean_longitudinal_polar_phonon_meV": null}, "structure": {"cell": {"a": 7.651, "b": 3.755, "c": 8.511, "beta": 98.19}, "sites": [["Sn", "2e", 0.1163, 0.25, 0.3408], ["Sn", "2e", 0.6715, 0.25, 0.1319], ["S", "2e", 0.1152, 0.25, 0.8987], ["S", "2e", 0.5564, 0.25, 0.8297], ["S", "2e", 0.7972, 0.25, 0.4401]], "relaxed_in": "r²SCAN+rVV10", "starting_structure": "a calculated one from the Alexandria database"}, "ground_state": {"method": "r²SCAN+rVV10", "program": "dft", "energy_above_hull_meV_per_atom": 72, "magnetic_order": "none"}, "notes_on_the_results": {"notes": ["A polar vibration is so soft that the coupling depends on small errors in the forces. The lowest polar one lies at 33 cm⁻¹, and its kinetic energy is 82% Sn and 18% S. Adding (2.5 meV)² to the square of each vibration's energy changes the coupling by more than our limit of 8%.", "ε∞ is 10.17 and ε₀ is 29.0, and 1/ε∞ − 1/ε₀, as a mean over directions, is 0.0609. The longitudinal polar modes that screen most lie between 5 and 40 meV. One mean stands for them only roughly. Of all this, only ε∞ counts as a value.", "Electrons, at a point near k = (0.5, 0.47, 0): the conductivity mass is 0.47, and α uses ⟨√m⟩² = 0.49. Summed over the polar modes, α is 1.11, and with a mean phonon of 22 meV the length √(ħ/2mω) is 18.7 Å. The polaron is bound by 25.3 meV, and its mass is 0.57. Another valley at a point near k = (0, 0.36, 0.5), 0.05 eV further from the gap, is left out. None of these numbers for the electrons counts as a value, since they rest on that soft vibration.", "Holes, at the zone-boundary point k = (0, 0, 0.5): the conductivity mass is 0.27, and α uses ⟨√m⟩² = 0.40. Summed over the polar modes, α is 1.03, and with a mean phonon of 22 meV the length √(ħ/2mω) is 20.7 Å. The polaron is bound by 23.4 meV, and its mass is 0.35. With the band's anisotropy, the coupling is taken to add to the polaron's mass as α = 1.51 would in a round band. By direction and band, the masses run from about 0.10 to 2.0 or more, so one mass stands for them only roughly. None of these numbers for the holes counts as a value, since they rest on that soft vibration.", "With so narrow a calculated gap, ε∞ and a light band's mass can be far off, and the polarons' values with them.", "The remaining notes are on the crystal's structure and ground state.", "The crystal lies 72 meV per atom above another structure of this formula, a measured one (COD 9011236) in space group Pnma.", "At its size, the gap in r²SCAN+rVV10 is typically 20 to 40% too narrow, by our tests, and can be under half the real one."]}, "run_times": {"this_property": ["r²SCAN+rVV10 finite-difference Γ-point phonons with their ground state, 2 runs (10 atoms): 2.9 min (96 k-points) and 4.6 min (378 k-points) on 16 vCPUs (Intel Xeon).", "r²SCAN DFPT permittivity and Born charges with their ground state (10 atoms, 96 k-points, 490-point k-mesh for the density and further k-points of its own for the field's response): 3.5 min on 16 vCPUs (AMD EPYC).", "r²SCAN+rVV10 single point with band energies, 2 runs (10 atoms, 96 k-points): 8 s (bands at 197 k-points) and 20 s (bands at 105 k-points) on 16 vCPUs (Intel Xeon).", "r²SCAN+rVV10 single point with band energies, 7 runs (10 atoms, 96 k-points): from 10 s (bands at 1 k-point) to 13 s (bands at 10 k-points) on 4 vCPUs (Intel Xeon), summing to 82 s.", "Together these used 3.1 vCPU-hours."]}}